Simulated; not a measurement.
{"formula": "In3AsTe3", "space_group": "Cm", "property": "dielectric response", "method": {"name": "r²SCAN perturbation theory for the field, and r²SCAN+rVV10 finite displacements for the vibrations, at 0 K", "program": "dft", "known_error": "In our tests against measurements, in r²SCAN, electronic permittivities were typically 5% off (81 crystals)."}, "notes": ["The remaining notes are on the crystal's structure and ground state.", "The ground state's two gaps alone don't show whether spin–orbit coupling has inverted the bands."], "caution": "Some of these results are doubtful; see the notes after them.", "structure": {"cell": {"a": 14.467, "b": 4.343, "c": 7.574, "beta": 99.51}, "sites": [["In", "2a", 0, 0, 0], ["In", "2a", 0.2426, 0, 0.774], ["In", "2a", 0.4942, 0, 0.5207], ["As", "2a", 0.4293, 0, 0.8245], ["Te", "2a", 0.1902, 0, 0.1027], ["Te", "2a", 0.6894, 0, 0.5347], ["Te", "2a", 0.9116, 0, 0.3126]], "relaxed_in": "r²SCAN+rVV10", "starting_structure": "a calculated one, made by putting other elements into a structure from the Materials Project or the Crystallography Open Database and relaxing it with the learned potential PET-OMat"}, "values": {"static_permittivity": null, "electronic_permittivity": null, "ionic_permittivity": null, "refractive_index": null, "principal_refractive_indices": null, "birefringence": null, "reflectance_below_the_gap": null, "electronic_polarisability_Å3_per_formula_unit": null, "static_permittivity_tensor": null, "electronic_permittivity_tensor": null, "born_charges_e": null, "infrared_active_frequencies_cm-1": null, "permittivity_that_each_adds": null, "other_optical_frequencies_cm-1": null, "highest_polar_longitudinal_frequency_cm-1": null}, "ground_state": {"method": "r²SCAN+rVV10", "program": "dft", "energy_above_hull_meV_per_atom": 9, "magnetic_order": "none"}, "notes_on_the_results": {"notes": ["The numbers that follow are only as calculated, and are too unsure to count as results. In r²SCAN+rVV10 the least direct gap is only 0.11 eV, which is too small for us to rely on the response to a field.", "Electronic permittivity ε∞, with the ions held: 12.01 along b, and from 10.38 to 10.55 in the plane of a and c, with a mean of 10.98. Well below the gap and above the vibrations, the mean gives a refractive index of 3.314, and the birefringence is 0.244. The least direct gap is only 0.11 eV in r²SCAN, whose gaps are usually too narrow, so the electronic permittivity and the figures that follow from it may be too large. In our tests r²SCAN's ε∞ was 7% above measurement in GaAs, but 29% in Cu₂O, whose band edge has d states.", "Born charges in e, as means over directions, with their range over an element's sites: In +2.66 to +2.73, As −2.40, Te −2.01 to −1.77.", "Static permittivity, with the ions free and the cell held: 17.7 along b, and from 13.1 to 13.5 in the plane of a and c, with a mean of 14.8. Of the 3.78 that the ions add to the mean permittivity, 0.83 comes from the vibration at 22 cm⁻¹ (kinetic energy 74% Te and 18% In) and 0.48 from that at 137 cm⁻¹ (52% Te and 48% In). The polar vibrations' mean frequency, weighted by what each adds and taken over inverse squares, is 44 cm⁻¹.", "Optical vibrations at Γ, without the longitudinal shift, run from 22 to 214 cm⁻¹, and number 18. The lowest optical vibration's kinetic energy is 74% Te and 18% In, and the highest one's 66% As and 31% In. With the field that a long polar wave brings, the highest frequency in any direction is 224 cm⁻¹.", "Spin–orbit coupling may invert the bands, and these values, which leave it out, could then be far off.", "The remaining notes are on the crystal's structure and ground state.", "In r²SCAN+rVV10, a gap as narrow as this crystal's is often half the real one, or less."]}, "run_times": {"this_property": ["r²SCAN+rVV10 finite-difference Γ-point phonons with their ground state (7 atoms, 160 k-points): 2.4 min on 16 vCPUs (AMD EPYC).", "r²SCAN DFPT permittivity and Born charges with their ground state (7 atoms, 160 k-points, 1,280-point k-mesh for the density and further k-points of its own for the field's response): 3.8 min on 16 vCPUs (AMD EPYC).", "Together these used 99 vCPU-minutes."]}}